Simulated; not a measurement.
{"formula": "ThNI", "space_group": "P4/nmm", "property": "point defect", "of": {"defect": "N on I's site"}, "method": {"name": "DD-RSH-CAM supercell at one k-point, with the atoms held where r²SCAN+rVV10 left them after a search in PBEsol, and corrected for its size", "program": "VASP 6.6.1, with our DFT code for the band gap and the permittivities, and pydefect 0.10.1 for the correction", "known_error": "This sort of defect wasn't checked systematically, but donors' levels deeper than 0.1 eV were 0.4 eV from measured ones on average, and anion vacancies' 0.2 eV."}, "notes": ["Charges from +4 to −2 were calculated, in a supercell of 48 atoms whose images lie 11.6 Å apart. There, at one k-point, VASP relaxed 20 defect structures with PBEsol, and then, with r²SCAN+rVV10, the best at each charge that the defect held. A relaxation stops, often at its first step in the second functional, once it is predicted to gain under 4 meV more in the first or 8 meV in the second, and that gain is counted. One that runs out of steps may have up to 50 meV left. The size correction (after Kumagai and Oba) uses a static permittivity of 7 to 22 by axis.", "The remaining notes are on the crystal's structure and ground state.", "The gap in r²SCAN+rVV10 is typically 20 to 30% too narrow, by our tests.", "With spin–orbit coupling a gap in r²SCAN+rVV10 is usually too narrow, so it needn't be nearer the real one than the gap without."], "caution": "Some of these results are doubtful; see the notes after them.", "values": {"host_band_gap_eV": 4.3, "stable_charges": null, "transition_levels": [{"charges": "+4/+1", "above_valence_band_eV": null, "below_conduction_band_eV": null}, {"charges": "+1/0", "above_valence_band_eV": 1.78, "below_conduction_band_eV": 2.51}, {"charges": "0/-2", "above_valence_band_eV": 2.95, "below_conduction_band_eV": 1.35}]}, "structure": {"origin_choice": 2, "cell": {"a": 4.108, "c": 9.267}, "sites": [["Th", "2c", 0.25, 0.25, 0.1227], ["N", "2a", 0.75, 0.25, 0], ["I", "2c", 0.25, 0.25, 0.6643]], "relaxed_in": "r²SCAN+rVV10", "starting_structure": "a calculated one from the Materials Project"}, "ground_state": {"method": "r²SCAN+rVV10", "program": "our DFT code", "energy_above_hull_meV_per_atom": 0, "magnetic_order": "none"}, "notes_on_the_results": {"notes": ["VASP then ran DD-RSH-CAM on seven of the defect's structures and on the perfect cell, with the atoms held. Those are the states that were stable in r²SCAN or might become so, and the hybrid hasn't tested any other charge. The valence-band top is the perfect cell's highest level, moved by r²SCAN's step from its k-point to the true top, and the gap of 4.3 eV is DD-RSH-CAM's by our DFT code. These values leave out spin–orbit coupling, which narrows the ground state's gap by 0.24 eV. DD-RSH-CAM's share of exact exchange falls from 100% at short range to 18% at long range, which is the inverse of the crystal's electronic permittivity, and is half way between at 0.4 Å. Where a band edge is made of f levels, DD-RSH-CAM's gap can be far too wide. In our tests of CeO₂ and ThO₂, whose f shells are empty, it is 5.0 and 7.3 eV, where HSE06 gives 3.6 and 6.1.", "The study in r²SCAN has these doubts. The closed shell at a charge of +2 came out unstable beside a stable open one, from whose structure it wasn't started. So a lower form or spin of it may have been missed, and its energy and levels aren't settled. The hybrid ran only on its structures, so a level beside a charge of +2 isn't settled here either.", "As the Fermi level rises through the gap, the defect's charge seems to go from +4 to +1, then 0, then −2. (+4/+1) isn't settled, and came out 1.70 eV above the valence-band top and 2.59 eV below the conduction-band bottom. It takes more than one electron at once (negative U), and there the charge +3 lies 0.07 eV higher and +2 lies 0.36 eV higher. (+1/0) lies 1.78 eV above the valence-band top and 2.51 eV below the conduction-band bottom. (0/−2) lies 2.95 eV above the valence-band top and 1.35 eV below the conduction-band bottom. It takes more than one electron at once (negative U), and there the charge −1 lies 0.34 eV higher.", "Counting from the valence-band top, the study from r²SCAN+rVV10's energies, in HSE06's gap of 3.7 eV, has (+4/+1) at 1.27 eV; (+1/0) at 1.29 eV; (0/−2) at 2.29 eV. That puts (+4/+1) 2.44 eV, (+1/0) 2.42 eV and (0/−2) 1.42 eV below HSE06's conduction-band bottom. Not all of that study's levels are settled.", "At a charge of −2, it has 5 Th at 2.26 to 3.47 Å, 4 N at 2.69 to 3.40 Å and 3 I at 3.70 to 4.25 Å, where I had 5 Th at 3.51 to 4.25 Å, 4 N at 3.73 Å and 8 I at 4.11 to 4.21 Å, and lies 1.4 Å off the site. At a charge of 0, it has 4 N at 1.52 to 3.36 Å, 3 Th at 2.34 to 2.48 Å and 1 I at 3.62 Å, where I had 5 Th at 3.51 to 4.25 Å, 4 N at 3.73 Å and 8 I at 4.11 to 4.21 Å, and lies 2.2 Å off the site. At a charge of +1, with one unpaired electron and 59% of the atoms' spin on one N, it has 4 N at 1.41 to 3.53 Å, 3 Th at 2.38 to 2.80 Å and 1 I at 3.44 Å, where I had 5 Th at 3.51 to 4.25 Å, 4 N at 3.73 Å and 8 I at 4.11 to 4.21 Å, and lies 2.1 Å off the site. At a charge of +4, it has 3 N at 1.12 to 3.87 Å, 2 Th at 3.17 to 3.59 Å and 5 I at 3.62 to 4.26 Å, where I had 5 Th at 3.51 to 4.25 Å, 4 N at 3.73 Å and 8 I at 4.11 to 4.21 Å, and lies 0.6 Å off the site, and one N atom has moved 4.0 Å towards the defect's site.", "At a charge of +4, DD-RSH-CAM leaves a force of 2.0 eV/Å, net of any in the perfect cell, on an atom, so that state might gain up to some tenths of an eV by relaxing.", "Much of the conduction-band bottom lies on Th, whose 5f levels r²SCAN+rVV10 misplaces, so the defect's levels are less sure than usual.", "No charge more positive than +4 was calculated, though it may reach one, so a level may be missing. At a charge of 0 and +1 it has moved so far that it is really an interstitial beside a vacancy. Only the nearest neighbours are listed, so longer bonds may be left out."]}, "run_times": {"this_property": ["Our DFT code, r²SCAN DFPT permittivity and Born charges with their ground state (6 atoms, 64 k-points, 64-point k-mesh for the field's response in a reduced basis): 66 s on 4 vCPUs (Intel Xeon).", "Our DFT code, RPA@r²SCAN dielectric matrix at one q-point with its ground state (6 atoms, 4 k-points, 652 empty bands, 150 eV screening cutoff): 8 s on 16 vCPUs (Intel Xeon).", "Our DFT code, DD-RSH-CAM single point (6 atoms, 36 k-points): 21 s on 16 vCPUs (Intel Xeon).", "Our DFT code, DD-RSH-CAM's screened stand-in single point with band energies (6 atoms, 36 k-points, bands at 2 k-points): 27 s on 16 vCPUs (Intel Xeon).", "Our DFT code, r²SCAN single point, 2 runs (6 atoms): 3 s (64 k-points) and 8 s (256 k-points) on 4 vCPUs (Intel Xeon).", "Our DFT code, r²SCAN single point with band energies, 3 runs (6 atoms): from 4 s (64 k-points, bands at 10 k-points) to 9 s (64 k-points, bands at 55 k-points) on 4 vCPUs (Intel Xeon), summing to 18 s.", "Our DFT code, HSE06 single point with band energies (6 atoms, 36 k-points, bands at 2 k-points): 18 s on 16 vCPUs (Intel Xeon).", "Our DFT code, r²SCAN DFPT Γ-point phonons, permittivity and Born charges with their ground state (6 atoms, 64 k-points, 64-point k-mesh for the field's response in a reduced basis): 2.0 min on 4 vCPUs (Intel Xeon).", "pydefect, finite-size charge corrections, 31 runs: 2 to 3 s each on 4 vCPUs (AMD EPYC), summing to 73 s.", "Its runs, timed or not, include those on the perfect crystal, and the semilocal search for the defect's structures."]}}